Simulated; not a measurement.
{"title": "Electromigration barriers: the Ta adatom on Ta2Si(211)", "crystal": {"formula": "Ta2Si", "structure": "CuAl2 type", "space group": "I4/mcm (140)", "r²SCAN conventional cell's edges in Å, and its angles": [6.166, 6.166, 5.051, 90.0, 90.0, 90.0]}, "face": "A bare cut whose top atoms have shifted to the lowest form that was found within its own cell. The learned potentials PET-MAD and PET-OMat searched each of this plane's 5 cuts for such forms, and DFT relaxed their lowest few. Such a form can have a whole layer shifted, or atoms exchanged. Another cut was the lowest before that search, but in deeper slabs this form lies 0.17 J/m² (about 6% of the plane's surface energy) under it in r²SCAN. The lower one is richer in Si, so their order is that for a stoichiometric bulk's chemical potentials at 300 °C, and can reverse in a bulk that is short of Si. There was no search for a wider reconstruction. It has Si outermost. Of the 5 densest lattice planes that were compared, this had the lowest r²SCAN surface energy, as the mean of an ideal cut's two sides. Those cuts are all between whole layers. A face with only part of its top layer wasn't among them, and can be lower.", "method": "Plane-wave PAW DFT, in a periodic slab of 75 atoms, 9.5 Å thick, with its lowest layers held, about 15 Å of vacuum and a dipole correction, at the perfect crystal's lattice at 0 K, with no spin–orbit coupling or zero-point energy. The learned potential PET-MAD proposed the starting structures, and gives none of the values. Structures and vibrations are r²SCAN's, without spin, with 0.25 eV of Gaussian smearing and k-points about 0.24 Å⁻¹ apart. Energies are single points on an interpolated mesh that is twice as fine, extrapolated from 0.15 eV of smearing to none, each with a search for lower electronic and magnetic states at 0.42 Å⁻¹. PBEsol and RPBE take those structures, scaled to their own volumes of the crystal. The smooth cutoff's middle is 360 eV in r²SCAN and 360 eV in the others. The vibrations of form 2 were run separately, in 7 minutes on an H100, and aren't among its listed runs.", "lab_check": "This method missed its lab check. The main method differed from 11 measured barriers of a metal's own adatom, on faces of Al, Cu, Ir, Rh and W, by 22% on average (9 too high), and gave no value for 1 more. Our limit for passing is 20%. Vacancies, formation energies and compounds' faces are unchecked.", "our_tests": "In r²SCAN, on pure metals, larger slabs moved 47 defects' easiest barriers on average by 5% of their mean size (0.29 eV at most, and 8 by over 10%), their formation energies by 10% (0.22 eV, and 22), and 39 activation energies by 4% (0.28 eV, and 7). Denser k-points moved barriers and activation energies by under 1% on average, and δD's prefactor by up to twofold. Compounds' faces weren't tested so. A search can miss a lower form or route. ", "about": "As this defect travels it carries 1 Ta atom with it. A migration barrier is the highest saddle of the lowest route found on which the defect advances without end, over the lowest form that has the same atoms, which needn't lie on that route. How much it carries depends on its number too, so the activation energy adds its formation energy, with atoms taken from or given to the bulk. That is an effective energy at 300 °C, with the chemical potentials that the bulk's single defects set at the exact composition. δD is its number per area in equilibrium, with its vibrations' entropy, times its diffusion coefficient and an atom's volume, on a terrace with no steps or thermal expansion. Neither δD nor the activation energy is given where it forms for under 0.15 eV in this slab, since a face with so cheap a defect wouldn't stay in this form. Rates are from classical harmonic transition-state theory, with the forms in equilibrium with each other, and are poor for barriers under about 0.15 eV. All methods use r²SCAN's vibrations of all the free atoms, in which any mode under 0.7 THz counts as that, but for a saddle's unstable one. Diffusion is that of a walk on the listed hops. A hop with no prefactor of its own takes that of r²SCAN's limiting one, and a form with no vibrations of its own takes the entropy of r²SCAN's lowest. The walk's count of parallel paths can be threefold off. The temperatures stand for a working chip, an accelerated test and the hottest step in making its wiring, at zero pressure. The current's force isn't calculated here. Lengths are in Å, volumes in Å³, charges in e and moments in μB. Bader charges are rough, and are left out where the program found their basins unstable.", "search": {"about": "The potential tried the extra atom's hops, alone and in exchange with a neighbour. The defect could have at most two further misplaced atoms or empty sites, within about 5 Å, and no deeper than 1.6 Å. That width left out its displaced neighbours. It sought no saddle over 7 eV. r²SCAN screened the likely hops by single points, and refined the lowest routes by climbing-image elastic bands.", "on the potential": {"forms": 16, "elastic bands": 287}, "in r²SCAN": {"single points": 38, "relaxations": 10, "elastic bands": 12}}, "supercell": [[8.8367, 7.8737, 0.0], [-6.2795, 7.8737, 0.0], [0.0, 0.0, 25.0]], "top layers of the clean face, in r²SCAN": {"Si": {"mean Bader charge": -0.94}}, "forms, with energies over each method's lowest": [{"form": 1, "energy, eV": {"r²SCAN": 0.0, "PBEsol": 0.0, "RPBE": 0.0}, "in r²SCAN": {"parts": [{"part": "Ta adatom", "height over the top": 0.18, "straight beneath": "Si, 2.5 down", "neighbours": {"Si": "1 at 2.51, 1 at 2.68, 1 at 2.70, 1 at 2.74", "Ta": "1 at 2.62, 1 at 3.07, 1 at 3.18"}, "Bader charge": 0.73}], "structure": {"elements, in order": "Si12Ta24Si15Ta25", "positions": [[-0.633, 3.9188, 6.5], [0.633, 5.7386, 7.7102], [1.899, 7.5584, 8.9204], [-1.8738, 9.3781, 10.1305], [-1.8738, 11.7925, 6.5], [5.6717, 5.7386, 7.7102], [6.9377, 7.5584, 8.9204], [3.1649, 9.3781, 10.1305], [3.1649, 11.7925, 6.5], [-4.4057, 5.7386, 7.7102], [-3.1397, 7.5584, 8.9204], [-0.633, 1.5044, 10.1305], [-4.425, 8.1702, 6.7092], [3.1524, 6.156, 7.0825], [1.8864, 3.5013, 7.1277], [-1.8544, 9.3607, 7.5009], [-0.6523, 3.9361, 9.1296], [1.8864, 1.9219, 9.5028], [-0.6204, 7.1409, 9.5481], [1.9183, 5.1267, 9.9213], [0.6137, 8.1702, 6.7092], [1.9116, 14.0297, 7.0825], [0.6456, 11.375, 7.1277], [3.1843, 9.3607, 7.5009], [4.3864, 3.9361, 9.1296], [0.6456, 9.7956, 9.5028], [4.4183, 7.1409, 9.5481], [0.6775, 13.0004, 9.9213], [5.6524, 8.1702, 6.7092], [-1.8863, 6.156, 7.0825], [5.6843, 11.375, 7.1277], [-0.6136, 1.487, 7.5009], [3.1456, 11.8098, 9.1296], [5.6843, 9.7956, 9.5028], [-5.6591, 7.1409, 9.5481], [-3.1204, 5.1267, 9.9213], [0.6256, 3.3111, 11.3741], [1.9102, 5.1323, 12.5903], [3.1509, 7.0473, 13.9831], [0.6439, 0.9565, 15.0472], [-0.6327, 11.2212, 11.3524], [0.636, 13.0114, 12.5898], [1.9187, 14.9074, 13.9624], [-0.6246, 8.7199, 15.1258], [-0.5324, 12.5911, 15.9974], [4.3974, 11.2059, 11.3495], [-3.1856, 5.1611, 12.5002], [-1.8569, 6.9854, 13.7005], [4.4346, 8.8582, 15.0451], [4.8006, 12.7266, 16.094], [0.1278, 4.8577, 16.1349], [1.8878, 7.5649, 11.584], [-0.6202, 5.5645, 11.8853], [3.1443, 2.8578, 11.998], [0.6339, 0.8547, 12.3431], [0.6951, 3.3034, 14.034], [-3.1308, 9.2421, 14.3522], [0.6408, 6.5826, 14.3253], [3.325, 4.5836, 14.7268], [6.9214, 7.5774, 11.5734], [4.3795, 5.6367, 11.9481], [1.8912, 10.7571, 11.9687], [-0.5797, 8.7545, 12.3179], [-0.6024, 11.0817, 14.0104], [1.8528, 9.3, 14.2384], [5.6637, 6.6285, 14.3135], [1.8889, 12.4838, 14.8015], [-3.1822, 7.6087, 11.5415], [3.1171, 13.4923, 11.948], [-1.9249, 2.8854, 11.9675], [4.4465, 8.7262, 12.3415], [4.3523, 11.2021, 13.9881], [6.9071, 9.2815, 14.2371], [-4.3758, 6.6416, 14.2911], [-1.8804, 4.473, 14.5876], [-1.9477, 6.5565, 16.1739]]}}}, {"form": 2, "energy, eV": {"r²SCAN": 0.13, "PBEsol": 0.09, "RPBE": 0.03}, "in r²SCAN": {"parts": [{"part": "Ta on Si's site", "site's depth under the top": 1.0}, {"part": "Si adatom", "height over the top": 0.28, "straight beneath": "no atom", "neighbours": {"Si": "1 at 2.34", "Ta": "1 at 2.57, 1 at 2.60, 1 at 2.63, 1 at 2.76"}}], "the parts' distances from each other, from an antisite's lattice site": [2.61], "its vibrations' entropy over form 1's, in k": -0.1, "its share of these defects at 300 °C": 0.06}}, {"form": 3, "energy, eV": {"r²SCAN": 0.26, "PBEsol": 0.23, "RPBE": 0.15}, "in r²SCAN": {"parts": [{"part": "Ta on Si's site", "site's depth under the top": 1.0}, {"part": "Si adatom", "height over the top": 0.3, "straight beneath": "no atom", "neighbours": {"Si": "1 at 2.36", "Ta": "1 at 2.54, 1 at 2.57, 1 at 2.67, 1 at 2.79"}}], "the parts' distances from each other, from an antisite's lattice site": [2.7]}}, {"form": 4, "energy, eV": {"r²SCAN": 0.28, "PBEsol": 0.3, "RPBE": 0.2}, "in r²SCAN": {"parts": [{"part": "Ta adatom", "height over the top": 0.38, "straight beneath": "no atom", "neighbours": {"Si": "1 at 2.46, 1 at 2.54", "Ta": "1 at 2.71, 1 at 2.74, 1 at 2.81"}}]}}, {"form": 5, "energy, eV": {"r²SCAN": 0.46, "PBEsol": 0.45, "RPBE": 0.36}, "in r²SCAN": {"parts": [{"part": "Ta adatom", "height over the top": 0.4, "straight beneath": "no atom", "neighbours": {"Si": "1 at 2.45, 1 at 2.57", "Ta": "2 at 2.70, 1 at 2.86"}}]}}, {"form": 6, "energy, eV": {"r²SCAN": 0.72, "PBEsol": 0.66, "RPBE": 0.56}, "in r²SCAN": {"parts": [{"part": "Si vacancy", "site's depth under the top": 0.0}, {"part": "Si adatom", "height over the top": 0.2, "straight beneath": "no atom", "neighbours": {"Ta": "1 at 2.50, 1 at 2.59, 1 at 2.63, 1 at 2.76", "Si": "1 at 2.58"}}, {"part": "Ta adatom", "height over the top": 0.4, "straight beneath": "no atom", "neighbours": {"Si": "1 at 2.50, 1 at 2.56", "Ta": "1 at 2.74, 1 at 2.75, 1 at 2.79"}}], "dumbbell": "Si and Ta share Si's site, 2.50 Å apart. Ta and Si share Si's site, 2.50 Å apart.", "the parts' distances from each other": [2.12, 2.3, 2.5]}}, {"form": 7, "energy, eV": {"r²SCAN": 1.1, "PBEsol": 0.99, "RPBE": 0.88}, "in r²SCAN": {"parts": [{"part": "Ta on Si's site", "site's depth under the top": 0.0}, {"part": "Si adatom", "height over the top": 0.22, "straight beneath": "no atom", "neighbours": {"Ta": "1 at 2.46, 1 at 2.58, 1 at 2.60, 1 at 2.68", "Si": "1 at 2.54"}}], "the parts' distances from each other, from an antisite's lattice site": [2.36]}}], "hops, with energies likewise": [{"hop": 1, "from form": 4, "to form": 6, "moves": ["Si goes 2.24 Å, from Si's site to off the sites"], "saddle, eV": {"r²SCAN": 0.88, "PBEsol": 0.83}}, {"hop": 2, "from form": 5, "to form": 4, "moves": ["Ta goes 2.36 Å"], "saddle, eV": {"r²SCAN": 1.06, "PBEsol": 1.0, "RPBE": 0.92}}, {"hop": 3, "from form": 7, "to form": 6, "moves": ["Ta goes 2.19 Å, from Si's site to off the sites"], "saddle, eV": {"r²SCAN": 1.43, "PBEsol": 1.34, "RPBE": 1.26}}, {"hop": 4, "from form": 4, "to form": 5, "moves": ["Ta goes 2.67 Å"], "saddle, eV": {"r²SCAN": 1.46, "PBEsol": 1.48, "RPBE": 1.31}, "r²SCAN Vineyard prefactor from form 1, THz": 2.6}, {"hop": 5, "from form": 2, "to form": 3, "moves": ["Si goes 2.77 Å"], "saddle, eV": {"r²SCAN": 1.51, "PBEsol": 1.46, "RPBE": 1.3}}, {"hop": 6, "from form": 2, "to form": 4, "moves": ["Si goes 2.59 Å, from off the sites to Si's site", "Ta goes 2.37 Å, from Si's site to off the sites"], "saddle, eV": {"r²SCAN": 2.08, "PBEsol": 1.98, "RPBE": 1.8}}, {"hop": 7, "from form": 7, "to form": 1, "moves": ["Ta goes 3.19 Å, from Si's site to off the sites", "Si goes 2.29 Å, from off the sites to Si's site"], "saddle, eV": {"r²SCAN": 2.13, "PBEsol": 1.94, "RPBE": 1.92}}, {"hop": 8, "from form": 3, "to form": 5, "moves": ["Si goes 2.7 Å, from off the sites to Si's site", "Ta goes 2.37 Å, from Si's site to off the sites"], "saddle, eV": {"r²SCAN": 2.25, "PBEsol": 2.1, "RPBE": 1.94}}, {"hop": 9, "from form": 1, "to form": 3, "moves": ["Ta goes 2.71 Å, from off the sites to Si's site", "Si goes 2.7 Å, from Si's site to off the sites"], "saddle, eV": {"r²SCAN": 2.4, "PBEsol": 2.3, "RPBE": 2.2}, "r²SCAN Vineyard prefactor from form 1, THz": 590.0}], "directions": {"along [-111]": {"the hops in one period of r²SCAN's route, each in some orientation and sense": [4, 2], "limiting hop": {"r²SCAN": 4, "PBEsol": 4, "RPBE": 4}, "migration barrier, eV": {"r²SCAN": 1.46, "PBEsol": 1.48, "RPBE": 1.31, "spread": "0.17 eV, or 12% of their mean size"}, "form 1 isn't on this route, whose barrier from its own lowest form is, in eV": {"r²SCAN": 1.17, "PBEsol": 1.19, "RPBE": 1.11}, "activation energy, with its formation, eV": {"r²SCAN": 2.22, "PBEsol": 2.19, "RPBE": 2.06, "spread": "0.16 eV, or 7% of their mean size"}, "rates": {"r²SCAN unstable mode, i THz": 1.9, "r²SCAN Vineyard prefactor from form 1, in the fixed cell, THz": 2.6, "log10 of the passages over one such saddle each way, per second, over the number of defects in the lowest form": {"100 °C": {"r²SCAN": -7.3, "PBEsol": -7.6, "RPBE": -5.3, "spread": 2.3}, "300 °C": {"r²SCAN": -0.4, "PBEsol": -0.6, "RPBE": 0.9, "spread": 1.5}, "400 °C": {"r²SCAN": 1.5, "PBEsol": 1.3, "RPBE": 2.6, "spread": 1.3}}}, "log10 of the defect's own diffusion coefficient at 300 °C, in cm²/s": {"r²SCAN": -15.0, "PBEsol": -15.3, "RPBE": -13.9}, "log10 of δD, in cm³/s": {"100 °C": {"r²SCAN": -40.4, "PBEsol": -40.0, "RPBE": -38.2, "spread": 2.2}, "300 °C": {"r²SCAN": -29.9, "PBEsol": -29.7, "RPBE": -28.5, "spread": 1.4}, "400 °C": {"r²SCAN": -27.0, "PBEsol": -26.8, "RPBE": -25.8, "spread": 1.2}}, "limiting saddle, in r²SCAN": {"moving atoms": [{"element": "Ta", "off the straight line": 0.09, "neighbours": {"Si": "1 at 2.38, 1 at 2.41", "Ta": "1 at 2.57"}, "Bader charge": 0.3}], "structure": {"elements, in order": "Si12Ta24Si15Ta25", "positions": [[-0.633, 3.9188, 6.5], [0.633, 5.7386, 7.7102], [1.899, 7.5584, 8.9204], [-1.8738, 9.3781, 10.1305], [-1.8738, 11.7925, 6.5], [5.6717, 5.7386, 7.7102], [6.9377, 7.5584, 8.9204], [3.1649, 9.3781, 10.1305], [3.1649, 11.7925, 6.5], [-4.4057, 5.7386, 7.7102], [-3.1397, 7.5584, 8.9204], [-0.633, 1.5044, 10.1305], [-4.425, 8.1702, 6.7092], [3.1524, 6.156, 7.0825], [1.8864, 3.5013, 7.1277], [-1.8544, 9.3607, 7.5009], [-0.6523, 3.9361, 9.1296], [1.8864, 1.9219, 9.5028], [-0.6204, 7.1409, 9.5481], [1.9183, 5.1267, 9.9213], [0.6137, 8.1702, 6.7092], [1.9116, 14.0297, 7.0825], [0.6456, 11.375, 7.1277], [3.1843, 9.3607, 7.5009], [4.3864, 3.9361, 9.1296], [0.6456, 9.7956, 9.5028], [4.4183, 7.1409, 9.5481], [0.6775, 13.0004, 9.9213], [5.6524, 8.1702, 6.7092], [-1.8863, 6.156, 7.0825], [5.6843, 11.375, 7.1277], [-0.6136, 1.487, 7.5009], [3.1456, 11.8098, 9.1296], [5.6843, 9.7956, 9.5028], [-5.6591, 7.1409, 9.5481], [-3.1204, 5.1267, 9.9213], [0.6201, 3.3297, 11.3502], [1.9151, 5.1275, 12.5767], [3.1353, 7.0428, 13.9633], [0.644, 0.9204, 15.0483], [0.6225, 4.7354, 15.9903], [-0.6298, 11.2051, 11.3446], [0.677, 13.0216, 12.5705], [1.923, 14.8824, 13.9623], [-0.6052, 8.6818, 14.9743], [-0.6306, 12.929, 16.0977], [4.404, 11.2068, 11.3493], [-3.1478, 5.1388, 12.5706], [-1.9196, 7.0058, 13.8889], [4.4358, 8.8118, 15.0444], [4.4385, 12.6101, 15.9896], [1.8895, 7.5744, 11.5709], [-0.6446, 5.6065, 11.9321], [3.1349, 2.8538, 11.9946], [0.655, 0.8441, 12.3295], [0.6197, 3.2459, 13.9829], [-3.1474, 9.3473, 14.3609], [0.6401, 6.5837, 14.2565], [3.1232, 4.5501, 14.8315], [6.9341, 7.5803, 11.5793], [4.3955, 5.6239, 11.9297], [1.885, 10.7273, 12.0018], [-0.5859, 8.7281, 12.3232], [-0.6414, 11.2036, 13.9601], [1.8674, 9.381, 14.3952], [5.6761, 6.6641, 14.2328], [1.9125, 12.407, 14.8188], [-3.1626, 7.5794, 11.5532], [3.1546, 13.4847, 11.9457], [-1.9083, 2.8814, 11.9703], [4.445, 8.7351, 12.3203], [4.4101, 11.1383, 13.9796], [6.9261, 9.3048, 14.2427], [-4.4006, 6.6176, 14.3058], [-1.8761, 4.5866, 14.781], [5.6562, 2.7073, 16.4563]]}}}, "across [-111]": {"the hops in one period of r²SCAN's route, each in some orientation and sense": [9, 5, 6, 1, 3, 7], "limiting hop": {"r²SCAN": 9, "PBEsol": 9, "RPBE": 9}, "migration barrier, eV": {"r²SCAN": 2.4, "PBEsol": 2.3, "RPBE": 2.2, "spread": "0.20 eV, or 9% of their mean size"}, "activation energy, with its formation, eV": {"r²SCAN": 3.16, "PBEsol": 3.01, "RPBE": 2.95, "spread": "0.22 eV, or 7% of their mean size"}, "rates": {"r²SCAN unstable mode, i THz": 2.7, "r²SCAN Vineyard prefactor from form 1, in the fixed cell, THz": 590.0, "modes too soft to be harmonic, which count as 0.7 THz, with a slightly unstable one negative": [0.7], "log10 of the passages over one such saddle each way, per second, over the number of defects in the lowest form": {"100 °C": {"r²SCAN": -17.7, "PBEsol": -16.3, "RPBE": -14.9, "spread": 2.8}, "300 °C": {"r²SCAN": -6.3, "PBEsol": -5.4, "RPBE": -4.6, "spread": 1.7}, "400 °C": {"r²SCAN": -3.2, "PBEsol": -2.4, "RPBE": -1.7, "spread": 1.5}}}, "log10 of the defect's own diffusion coefficient at 300 °C, in cm²/s": {"r²SCAN": -20.6, "PBEsol": -19.7, "RPBE": -19.0}, "log10 of δD, in cm³/s": {"100 °C": {"r²SCAN": -50.4, "PBEsol": -48.3, "RPBE": -47.5, "spread": 2.9}, "300 °C": {"r²SCAN": -35.5, "PBEsol": -34.1, "RPBE": -33.6, "spread": 1.9}, "400 °C": {"r²SCAN": -31.3, "PBEsol": -30.2, "RPBE": -29.7, "spread": 1.6}}, "limiting saddle, in r²SCAN": {"moving atoms": [{"element": "Ta", "off the straight line": 0.24, "neighbours": {"Si": "1 at 2.44, 1 at 2.55, 1 at 2.73", "Ta": "1 at 2.65, 1 at 3.11, 1 at 3.15"}, "Bader charge": 0.66}, {"element": "Si", "off the straight line": 0.6, "neighbours": {"Ta": "1 at 2.49, 1 at 2.55, 1 at 2.84, 1 at 2.97", "Si": "1 at 2.56"}, "Bader charge": -0.77}], "structure": {"elements, in order": "Si12Ta24Si15Ta25", "positions": [[-0.633, 3.9188, 6.5], [0.633, 5.7386, 7.7102], [1.899, 7.5584, 8.9204], [-1.8738, 9.3781, 10.1305], [-1.8738, 11.7925, 6.5], [5.6717, 5.7386, 7.7102], [6.9377, 7.5584, 8.9204], [3.1649, 9.3781, 10.1305], [3.1649, 11.7925, 6.5], [-4.4057, 5.7386, 7.7102], [-3.1397, 7.5584, 8.9204], [-0.633, 1.5044, 10.1305], [-4.425, 8.1702, 6.7092], [3.1524, 6.156, 7.0825], [1.8864, 3.5013, 7.1277], [-1.8544, 9.3607, 7.5009], [-0.6523, 3.9361, 9.1296], [1.8864, 1.9219, 9.5028], [-0.6204, 7.1409, 9.5481], [1.9183, 5.1267, 9.9213], [0.6137, 8.1702, 6.7092], [1.9116, 14.0297, 7.0825], [0.6456, 11.375, 7.1277], [3.1843, 9.3607, 7.5009], [4.3864, 3.9361, 9.1296], [0.6456, 9.7956, 9.5028], [4.4183, 7.1409, 9.5481], [0.6775, 13.0004, 9.9213], [5.6524, 8.1702, 6.7092], [-1.8863, 6.156, 7.0825], [5.6843, 11.375, 7.1277], [-0.6136, 1.487, 7.5009], [3.1456, 11.8098, 9.1296], [5.6843, 9.7956, 9.5028], [-5.6591, 7.1409, 9.5481], [-3.1204, 5.1267, 9.9213], [0.6241, 3.313, 11.3727], [1.907, 5.1269, 12.5688], [3.1587, 7.0199, 13.9422], [0.676, 1.0018, 15.0436], [-0.6203, 11.2003, 11.2856], [0.6761, 13.0544, 12.5464], [1.891, 14.9381, 13.974], [-0.7512, 9.8658, 15.8455], [-0.5381, 12.4012, 16.123], [4.3932, 11.2068, 11.3475], [-3.1913, 5.1353, 12.5632], [-1.9229, 6.9322, 13.706], [4.4192, 8.7644, 15.0433], [4.3616, 12.5718, 16.0081], [0.1202, 4.9755, 16.1346], [1.8777, 7.5857, 11.5604], [-0.6439, 5.5627, 11.8769], [3.142, 2.8739, 11.9944], [0.6371, 0.8579, 12.3507], [0.5733, 3.3575, 14.0407], [-3.0671, 9.2139, 14.3304], [0.6354, 6.6038, 14.2308], [3.2674, 4.569, 14.7434], [6.9181, 7.5965, 11.5855], [4.4014, 5.609, 11.9289], [1.8747, 10.7493, 12.0107], [-0.5874, 8.741, 12.4328], [-0.6646, 11.2567, 13.783], [1.7211, 9.2162, 14.3297], [5.6649, 6.4974, 14.3759], [1.9351, 12.5128, 14.7637], [-3.1861, 7.6032, 11.5456], [3.1399, 13.5131, 11.9575], [-1.9144, 2.8898, 11.9726], [4.4381, 8.7189, 12.3302], [4.3615, 11.1034, 13.9771], [6.8922, 9.3208, 14.2498], [-4.4187, 6.6226, 14.3598], [-2.0267, 4.5522, 14.8147], [-1.2004, 7.358, 15.9935]]}}}}, "for reference, copper's adatom on (111), calculated alike": {"migration barrier, eV": {"r²SCAN": 0.05, "PBEsol": 0.05, "RPBE": 0.05}, "activation energy, with its formation, eV": {"r²SCAN": 0.94, "PBEsol": 0.99}}, "doubts": ["Some of these results are doubtful; see the notes after them."], "notes_on_the_results": {"doubts": ["Some of its structures, but not all, have moments on the slab's held underside, and their magnetism lowers them by up to 0.04 eV in r²SCAN. So that much of its energies' differences may not be the defect's own.", "The search found other magnetic states, lower by up to 0.04 eV in r²SCAN. Their energies are used, but their structures weren't relaxed again. r²SCAN tends to overstate metals' magnetism.", "In r²SCAN the Si adatom on (211) forms for under 0.15 eV, so in equilibrium this face wouldn't stay in this form."]}, "run_times": ["r²SCAN relaxation of the crystal, and its stresses in each functional, in the DFT code (6 atoms): 77 s on 16 vCPUs (AMD EPYC).", "r²SCAN relaxation of the clean face in the DFT code (25 atoms): 36 s on 16 vCPUs (Intel Xeon 6975P-C).", "r²SCAN relaxation, 11 runs (75 to 76 atoms): 11 to 25 s each on one H100.", "r²SCAN single point, with a search for lower electronic states, in the DFT code (75 atoms): 59 s on one H100.", "PBEsol single point, with a search for lower electronic states, in the DFT code (75 atoms): 20 s on one H100.", "RPBE single point, with a search for lower electronic states, in the DFT code (75 atoms): 15 s on one H100.", "r²SCAN vibrations in the DFT code (75 atoms): 133 s on one H100.", "search for forms and paths on a learned potential (76 atoms): 1,279 s on 16 vCPUs (Intel Xeon).", "r²SCAN single points on proposed structures in the DFT code, 4 runs (76 atoms): 12 to 30 s each on one H100.", "r²SCAN single points on proposed structures in the DFT code, 3 runs (76 atoms): 234 to 744 s each on 16 vCPUs (AMD EPYC, Intel Xeon).", "r²SCAN climbing-image elastic band in the DFT code, 10 runs (76 atoms): 26 to 99 s each on one H100.", "r²SCAN climbing-image elastic band in the DFT code, 2 runs (76 atoms): 1,714 to 1,917 s each on 16 vCPUs (AMD EPYC, Intel Xeon).", "r²SCAN single point, with a search for lower electronic states, in the DFT code, 16 runs (76 atoms): 774 to 4,330 s each on 16 vCPUs (AMD EPYC, Intel Xeon).", "PBEsol single point, with a search for lower electronic states, in the DFT code, 16 runs (76 atoms): 140 to 647 s each on 16 vCPUs (AMD EPYC, Intel Xeon).", "RPBE single point, with a search for lower electronic states, in the DFT code, 16 runs (76 atoms): 171 to 514 s each on 16 vCPUs (AMD EPYC, Intel Xeon).", "r²SCAN vibrations, for some of the atoms, in the DFT code, 9 runs (76 atoms): 133 to 158 s each on one H100."]}